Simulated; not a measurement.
{"formula": "WMoTe4", "space_group": "P-6m2", "property": "effective masses", "method": {"name": "r²SCAN+rVV10 without spin–orbit coupling or phonons, as the bare bands' conductivity masses, averaged over each edge's carriers at 300 K", "program": "The DFT code and BoltzTraP2 26.3.1", "known_error": "In our tests against HSE06 with spin–orbit coupling, r²SCAN's mean masses were 8% off for the electrons of 12 semiconductors and 13% off for the holes of nine, which were mostly too light."}, "notes": ["A carrier's mass is the harmonic mean over directions.", "The distance to the next band is the least at one k-point, among the states within 0.1 eV of the edge.", "Spin–orbit coupling on its heavy atoms can change the masses markedly.", "Coordinates of k are in the reciprocal axes of the conventional cell.", "The remaining notes are on the crystal's structure and ground state.", "Without spin–orbit coupling, a narrow gap in r²SCAN+rVV10 of a compound of Sb, Te, Hg or Tl can be too wide as well as too narrow.", "With spin–orbit coupling a gap in r²SCAN+rVV10 is usually too narrow, so it needn't be nearer the real one than the gap without."], "caution": "Some of these results are doubtful; see the notes after them.", "values": {"electron_mass_mₑ": 0.55, "electron_masses_by_direction_mₑ": {"in the ab plane": 0.53, "along c": 0.59}, "electron_density_of_states_mass_mₑ": 1.9, "effective_density_of_conduction_states_at_300_K_per_cm3": 6.4e+19, "conduction_bottom_at": "near k = (0.2, 0.2, 0)", "distance_to_the_next_conduction_band_eV": 0.15, "hole_mass_mₑ": 1.0, "hole_masses_by_direction_mₑ": {"in the ab plane": 0.78, "along c": 2.2}, "hole_density_of_states_mass_mₑ": 1.8, "effective_density_of_valence_states_at_300_K_per_cm3": 6.3e+19, "valence_top_at": "Γ", "distance_to_the_next_valence_band_eV": 0.1}, "structure": {"cell": {"a": 3.54, "c": 14.195}, "sites": [["W", "1a", 0, 0, 0], ["Mo", "1d", "1/3", "2/3", 0.5], ["Te", "2g", 0, 0, 0.3736], ["Te", "2h", "1/3", "2/3", 0.1267]], "relaxed_in": "r²SCAN+rVV10", "starting_structure": "a calculated one from the Alexandria database"}, "ground_state": {"method": "r²SCAN+rVV10", "program": "dft", "energy_above_hull_meV_per_atom": 15, "magnetic_order": "none"}, "notes_on_the_results": {"notes": ["HSE06 puts the valence top at K, so the holes' masses may differ from these.", "With spin–orbit coupling the valence top is at K, so the holes' masses may differ from these.", "The remaining notes are on the crystal's structure and ground state.", "Another structure of this formula, one from Alexandria in space group Cm, lies 7 meV per atom below the crystal."]}, "run_times": {"this_property": ["r²SCAN+rVV10 single point with band energies, 2 runs (6 atoms, 243 k-points): 10 s (bands at 1 k-point) and 16 s (bands at 38 k-points) on 4 vCPUs (Intel Xeon).", "r²SCAN+rVV10 single point with band energies, 4 runs (6 atoms, 243 k-points): from 6 s (bands at 238 k-points) to 17 s (bands at 320 k-points) on 16 vCPUs, summing to 47 s.", "BoltzTraP2, band interpolation and Boltzmann transport (6 atoms, 4 bands, 444 irreducible k-points): 5 s on 4 vCPUs (AMD EPYC).", "Together these used 15 vCPU-minutes."]}}